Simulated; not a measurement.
{"formula": "Mo2Pd6Pt", "space_group": "C2/m", "property": "relaxed structure and formation energy", "method": {"name": "r²SCAN", "program": "dft", "known_error": "On alloys and other crystals with few anions or none in our tests, it missed measured formation enthalpies by 0.05 eV per atom and volumes by 1.5% on average. Its competing phases and elements may have used any of our builds. Put on one zero, their energies agreed within 0.13 meV per atom in nine of ten, but about one magnetic run in fifty ended in another state."}, "notes": ["A learned potential took the relaxation's first steps, and DFT finished it. No distortion of lower symmetry was looked for, except any that an order of spins or orbitals brings, so the crystal may be unstable against one.", "The values with spin–orbit coupling rest on a further run, with no atom moved. All the others leave it out.", "The hull is built from a list of measured and predicted phases of these elements, in the same method. Most of those were relaxed by a learned potential and then loosely by DFT, which in a few left the potential's cell as it was.", "In our tests the cohesive energies of 22 transition metals missed by 0.4 eV per atom on average, and a compound carries its elements' errors in proportion.", "The states at the Fermi level are averaged over about 0.1 eV.", "A label such as Pd1 counts that element's sites, in the structure's order.", "The formation energy is relative to bcc Mo, fcc Pd (ferromagnetic in r²SCAN, unlike the real metal; the moments lower that metal by about 10 meV per Pd atom) and fcc Pt.", "Our list of phases has no other structure of this formula, so none was compared."], "values": {"formation_energy_eV_per_atom": -0.098, "energy_above_hull_meV_per_atom": 50, "cohesive_energy_eV_per_atom": 4.71, "band_gap_eV": 0.0, "states_at_fermi_level_per_eV_per_atom": 0.88, "unenhanced_sommerfeld_coefficient_mJ_per_K2_per_mol_of_atoms": 2.08, "density_g_per_cm3": 12.66, "volume_Å3_per_atom": 14.94, "magnetic_order": "none", "formation_energy_with_spin_orbit_eV_per_atom": -0.095, "band_gap_with_spin_orbit_eV": 0.0, "states_at_fermi_level_with_spin_orbit_per_eV_per_atom": 0.87, "dimensions_of_bonding": 3, "is_polar": false, "nearest_neighbours_Å": {"Mo–Mo": 2.6, "Pd–Pd": 2.69, "Mo–Pd": 2.71, "Pd–Pt": 2.74}, "neighbours": {"Mo": "1 Mo at 2.60 Å, 9 Pd at 2.71 to 2.83 Å and 2 Pt at 2.81 Å [cuboctahedron]", "Pd1": "7 Pd at 2.69 to 2.84 Å, 4 Mo (2 at 2.71 and 2 at 2.72 Å) and 1 Pt at 2.74 Å [cuboctahedron]", "Pd2": "8 Pd at 2.74 to 2.82 Å, 1 Pt at 2.75 Å and 3 Mo (1 at 2.76 and 2 at 2.78 Å) [cuboctahedron]", "Pd3": "2 Mo at 2.72 and 2.83 Å, 2 Pt at 2.74 Å and 8 Pd at 2.76 to 2.84 Å [cuboctahedron]", "Pt": "8 Pd (6 at 2.74 and 2 at 2.75 Å) and 4 Mo at 2.81 Å [cuboctahedron]"}, "shortest_distances_of_other_pairs_Å": {"Pt–Pt": 3.93}, "lowest_mixture_of_other_formulas": [{"formula": "MoPd8", "space_group": "I4/mmm", "share_of_atoms": 0.667, "formation_energy_eV_per_atom": -0.092, "structure_is_from": "Alexandria"}, {"formula": "MoPt", "space_group": "Pmma", "share_of_atoms": 0.222, "formation_energy_eV_per_atom": -0.348, "structure_is_from": "the Materials Project"}, {"formula": "MoPd2", "space_group": "Immm", "share_of_atoms": 0.111, "formation_energy_eV_per_atom": -0.079, "structure_is_from": "the Materials Project"}], "energy_above_that_mixture_meV_per_atom": 50}, "structure": {"cell": {"a": 11.716, "b": 3.93, "c": 6.162, "beta": 108.53}, "sites": [["Mo", "4i", 0.447, 0, 0.6561], ["Pd", "4i", 0.1075, 0, 0.6649], ["Pd", "4i", 0.2197, 0, 0.337], ["Pd", "4i", 0.3372, 0, 0.0042], ["Pt", "2a", 0, 0, 0]], "relaxed_in": "r²SCAN", "before_relaxation": {"source": "a calculated one from the Alexandria database", "space_group": "C2/m", "cell": {"a": 11.831, "b": 3.955, "c": 6.224, "beta": 108.53}, "sites": [["Mo", "4i", 0.4466, 0, 0.6564], ["Pd", "4i", 0.1073, 0, 0.665], ["Pd", "4i", 0.2194, 0, 0.3369], ["Pd", "4i", 0.3372, 0, 0.0039], ["Pt", "2a", 0, 0, 0]]}}, "notes_on_the_results": {"notes": ["No lower state came from starting with parallel or opposed spins."]}, "run_times": {"relaxation_and_ground_state": ["The learned potential PET-MAD, first guess at the structure, which DFT may not use (9 atoms): 15 s on 4 vCPUs (Intel Xeon).", "r²SCAN single point, 17 runs (9 atoms): from 13 s (288 k-points, light settings) to 42 s (225 k-points, spin-polarised, light settings) on 4 vCPUs (AMD EPYC), summing to 7.3 min.", "r²SCAN single point, 5 runs: from 13 s (18 atoms, 120 k-points, spin-polarised, light settings) to 29 s (18 atoms, 144 k-points, spin-polarised, light settings) on 16 vCPUs (AMD EPYC), summing to 1.8 min.", "r²SCAN relaxation (9 atoms, 288 k-points, 5 steps): 11 s on 16 vCPUs (AMD EPYC).", "r²SCAN single point with band energies (9 atoms, 360 k-points, bands at 463 k-points): 19 s on 16 vCPUs (AMD EPYC).", "r²SCAN single point with density of states (9 atoms, 196 k-points, 1,568-point k-mesh for the density of states): 11 s on 16 vCPUs (AMD EPYC).", "r²SCAN+SOC single point with density of states (9 atoms, 196 k-points, 1,568-point k-mesh for the density of states): 31 s on 16 vCPUs (AMD EPYC).", "Together these used 78 vCPU-minutes."]}}